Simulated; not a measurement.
{"formula": "Ni7GaAs2Te2", "space_group": "I4/mmm", "property": "Bader charges", "method": {"name": "r²SCAN, with Bader's analysis of the density", "program": "our DFT code", "known_error": "In our tests on over 100 crystals, our DFT code's and VASP's mean charges of an element differed by 0.01 e in the median, and by about 0.3 e at most, in perchlorates, where our DFT code's match a calculation with all the electrons."}, "notes": ["Sites are numbered by element in the order of the structure's list, and are given only where an element's atoms differ by 0.05 e or more.", "A Bader charge is not an oxidation state: in a salt it's usually smaller, and in an alloy it also counts how the atoms share the space.", "Our own script averages the atoms' charges, and gives any maximum of the density on a bond between two like atoms of a non-metal or metalloid to those atoms.", "Electrons between the atoms, as in an electride, count as an atom's unless the density has a maximum there.", "The values leave out spin–orbit coupling."], "structure": {"cell": {"a": 3.659, "c": 27.368}, "sites": [["Ni", "2a", 0, 0, 0], ["Ni", "4e", 0, 0, 0.1988], ["Ni", "8g", 0, 0.5, 0.0625], ["Ga", "2b", 0, 0, 0.5], ["As", "4e", 0, 0, 0.1135], ["Te", "4e", 0, 0, 0.2927]], "relaxed_in": "r²SCAN", "starting_structure": "a calculated one from the Alexandria database"}, "values": {"mean_charges_e": {"Ni": -0.01, "Ga": 0.42, "As": -0.16, "Te": 0.0}, "charges_of_unlike_sites_e": {"Ni1": -0.14, "Ni2": 0.08, "Ni3": -0.03}, "mean_basin_volumes_Å3": {"Ni": 12.0, "Ga": 11.5, "As": 19.7, "Te": 24.1}}, "ground_state": {"method": "r²SCAN", "program": "our DFT code", "energy_above_hull_meV_per_atom": 54, "magnetic_order": "none"}, "run_times": {"this_property": ["Our DFT code, r²SCAN single point with Bader charges (12 atoms, 484 k-points): 61 s on 4 vCPUs (Intel Xeon)."]}}